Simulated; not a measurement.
{"material": "amorphous Ge₂₀Te₅₃Se₂₇", "family": "infrared chalcogenide glasses", "design": {"base": "Te", "second": "Ge", "second_percent": 20, "third": "Se", "third_percent": 27, "fourth": null, "fourth_percent": 0}, "nominal_atomic_percent": {"Ge": 20.0, "Se": 27.0, "Te": 53.0}, "method": "A learned potential (a NEP) cooled 6 melts of about 100 atoms (starting temperature 1200 K) at 0.7 K/ps, under 0.3 GPa, and another, PET-MAD, annealed them. r²SCAN+rVV10 then relaxed each glass's atoms and volume at 0 K. The melts were cooled under a load, which was chosen to bring six trial glasses near their measured densities. So fast a quench leaves more disorder than a real glass has, and the composition may really crystallise or unmix. VASP then calculated the cells in r²SCAN+rVV10 at one k-point, without spin. A cell counts as relaxed if no force is over 0.15 eV/Å. A learned potential proposes how the ions follow a strain or a field, and directions in which it slides are pinned. That can leave one cell's modulus a fifth too high. The moduli are Voigt's averages, an upper bound. Neighbours are counted within 0.4 Å of the sum of their covalent radii but not across four-membered rings, and their means are over the atoms. The mean bond length averages each kind of bond's median. The formation energy is from the elements' crystals and molecules, whose runs had their own cutoff and k-meshes, with no correction. The electrons' responses are plain r²SCAN's. The spectrum is of independent electrons on a finer mesh, with the empty bands raised by HSE06's shift. Tauc's line is fitted where α is 100,000 to 400,000 per cm. The index is at 1550 nm, from that spectrum alone. The index leaves out the defects' absorption, below the Tauc gap or under 0.25 eV in r²SCAN. A nearly gapless cell's index can be a fifth from the others'.", "check_against_measurements": {"summary": "Against measurements on chalcogenide films and glasses, this method's mean error, and its root-mean-square error in a change, were: density 3% low and 4% (32 cases, and 1 with no value); Young's modulus 14% low and 20% (32 cases); index 7% high and 11% (18 cases); dielectric constant κ 4% high and 24% (8 cases, and 2 with no value); Tauc gap 22% low and 29% (27 cases). Over amorphous materials of all sorts, they were 1% high and 2% for 50 bond lengths, and 1% high and 13% for 53 coordination numbers. Between like materials the Tauc gap did no better than predicting no change. There were too few cases to judge dielectric constant κ. No formation energy or thermal conductivity was compared.", "properties": {"density": {"bar": "met", "least_change_taken_as_resolved": "10%"}, "Young's modulus": {"bar": "missed, with an error in a change of 20%, against a bar of 13% and 44% for predicting no change", "least_change_taken_as_resolved": "22%"}, "refractive index": {"bar": "missed, with an error in a change of 11%, against a bar of 3.5% and 22% for predicting no change", "least_change_taken_as_resolved": "13%"}, "mean bond length": {"bar": "missed, with an error in a change of 2.7% among films, against a bar of 2% and 22% for predicting no change", "least_change_taken_as_resolved": "4%"}, "mean coordination number": {"bar": "missed, with an error in a change of 13% (15% among films), against a bar of 10% and 69% for predicting no change", "least_change_taken_as_resolved": "17%"}}, "failed": {"Tauc gap, between like materials": "an error in a change of 29%, against a bar of 9% and 24% for predicting no change"}}, "remarks": ["Tauc's line is fitted to the cells' mean r²SCAN spectrum of independent electrons, raised by that much, where α is 100,000 to 400,000 cm⁻¹."], "density_g_per_cm3": {"mean": 5.086, "standard_error": 0.018, "cells": 6}, "youngs_modulus_gpa": {"mean": 18.648, "standard_error": 0.421, "cells": 6}, "refractive_index": {"mean": 3.441, "standard_error": 0.065, "cells": 4}, "static_dielectric_constant": {"mean": 16.276, "standard_error": 1.475, "cells": 3}, "tauc_gap_ev": {"mean": 0.957, "standard_error": 0.046, "cells": 4}, "mean_coordination": {"mean": 2.467, "standard_error": 0.028, "cells": 6}, "mean_bond_length_angstrom": {"mean": 2.588, "standard_error": 0.007, "cells": 6}, "formation_energy_ev_per_atom": {"mean": -0.024, "standard_error": 0.003, "cells": 6}, "reuss_lower_bound_on_youngs_modulus_gpa": 17.103, "neighbours": {"Ge": {"Ge": {"number": 0.083, "median_distance_angstrom": 2.492}, "Se": {"number": 2.333, "median_distance_angstrom": 2.391}, "Te": {"number": 1.508, "median_distance_angstrom": 2.62}}, "Se": {"Ge": {"number": 1.728, "median_distance_angstrom": 2.391}, "Te": {"number": 0.253, "median_distance_angstrom": 2.598}}, "Te": {"Ge": {"number": 0.569, "median_distance_angstrom": 2.62}, "Se": {"number": 0.129, "median_distance_angstrom": 2.598}, "Te": {"number": 1.459, "median_distance_angstrom": 2.801}}}, "spectrum": {"note": "Near and below the gap it includes the defect states that so fast a quench leaves.", "photon_energy_ev": [0.5, 1.0, 1.5, 2.0, 2.5, 3.0, 3.5, 4.0], "epsilon_2": [0.072, 0.911, 4.506, 8.532, 11.541, 11.954, 10.325, 8.536]}, "notes_on_the_results": {"remarks": ["Cell 2 gave no response to a field. Its ε∞ was very uneven or far too large, as a level in the gap can make it, and is left out.", "HSE06's highest filled and lowest empty levels at Γ, which may be a defect's, lie 0.98, 0.55, 1.06, 1.30 eV apart in the cells. It puts the six levels on each side of the gap 0.42 eV further apart, on average, than r²SCAN does.", "The cells' own indices are 3.428, 3.455, 3.596, 3.277, and those cells' mean density is 5.073 g/cm³."]}, "run_times": ["melt and quench on a learned NEP in LAMMPS, and an anneal on PET-MAD-S 1.6, 6 runs (100 atoms): 1,042 to 1,147 s each on 4 vCPUs (AMD EPYC).", "r²SCAN+rVV10 relaxation in VASP, 6 runs (100 atoms): 1,031 to 1,864 s each on 16 vCPUs (AMD EPYC, Intel Xeon).", "r²SCAN response to a field in VASP, 4 runs (100 atoms): 2,059 to 6,875 s each on 16 vCPUs (AMD EPYC).", "r²SCAN+rVV10 force constants in VASP, 4 runs (100 atoms): 828 to 1,121 s each on 16 vCPUs (AMD EPYC).", "r²SCAN+rVV10 elastic constants in VASP, 6 runs (100 atoms): 949 to 1,805 s each on 16 vCPUs (AMD EPYC).", "HSE06 levels in VASP, 4 runs (100 atoms): 276 to 388 s each on 16 vCPUs (AMD EPYC).", "r²SCAN optical spectrum in VASP, 4 runs (100 atoms): 406 to 1,507 s each on 16 vCPUs (AMD EPYC, Intel Xeon)."]}